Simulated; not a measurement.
{"formula": "Li4Co3Fe(PO4)4", "space_group": "Pm", "property": "orbital make-up of the electronic states", "method": {"name": "r²SCAN+U (U = 2.3 eV on Co and 2.5 eV on Fe), with Löwdin's projections of the states", "program": "our DFT code", "known_error": "In our tests on eleven compounds of Cr to Ni, VASP's U, which acts on other orbitals than our DFT code's, gave the d states 1 to 9 points more of the valence edge, in one made the lowest empty state another band's, and moved the d states' centre up by up to 0.4 eV and the anion's p down by up to 0.6 in the five where those were compared, while another choice of orbitals often changes a share by 10 to 60% of itself."}, "notes": ["Our DFT code projects the states on free atoms' orbitals, made orthogonal by Löwdin's method, and our own script averages over energy, so counts and shares are approximate.", "A shell's centre is the mean energy of the middle 80% of its filled states, over all its element's atoms, and its marks are the means around their 10% and 90% points. Its count includes its share of the bonds, so a formally empty shell has one too.", "What a shell has below the lowest energy that is counted, as in the 2s bands of N, O and F, is left out, so its count can be short.", "Energies are from the valence-band top, and states are counted down to −12 eV. A shell may have gaps between its marks, so its centre is a mean and needn't be a level. Weight in a distant band can pull a mark far out, and the centre too.", "The U lowers the filled states of the shell that it acts on and raises the empty ones, so these figures depend on its size.", "The shares of the highest filled and the lowest empty state are means over any states that are degenerate with them. Those within 0.3 eV can differ, since a flatter band nearby can outweigh that state.", "The rest of the states lies in shells that aren't named, such as most elements' outer s, or in no orbital, as between the atoms. Most metals' empty p shells aren't projected on, so their neighbours' counts and shares take in part of that weight.", "The remaining notes are on the crystal's structure and ground state.", "In our tests on oxides, the gap in r²SCAN with a U missed measured ones by 0.5 eV on average, and was about as often too wide as too narrow.", "r²SCAN+U can choose the wrong magnetic order, or give one to a crystal that really has none."], "caution": "The crystal's structure or ground state is in some doubt; see the notes after the results.", "structure": {"cell": {"a": 4.7, "b": 5.948, "c": 10.211, "beta": 90.08}, "sites": [["Li", "2c", 0, 0.2509, 0], ["Li", "2c", 0.5008, 0.2506, 0.4963], ["Co", "1a", 0.0202, 0, 0.7163], ["Co", "1a", 0.4794, 0, 0.2179], ["Co", "1b", 0.9798, 0.5, 0.2803], ["Fe", "1b", 0.5289, 0.5, 0.7786], ["P", "1a", 0.5825, 0, 0.9045], ["P", "1a", 0.9169, 0, 0.4033], ["P", "1b", 0.0859, 0.5, 0.5917], ["P", "1b", 0.4162, 0.5, 0.0949], ["O", "1a", 0.2404, 0, 0.4004], ["O", "1a", 0.2591, 0, 0.9005], ["O", "1a", 0.706, 0, 0.0444], ["O", "1a", 0.793, 0, 0.5432], ["O", "1b", 0.2118, 0.5, 0.4521], ["O", "1b", 0.2921, 0.5, 0.9551], ["O", "1b", 0.74, 0.5, 0.0978], ["O", "1b", 0.7619, 0.5, 0.592], ["O", "2c", 0.2199, 0.2938, 0.663], ["O", "2c", 0.2792, 0.2945, 0.166], ["O", "2c", 0.7202, 0.2043, 0.8331], ["O", "2c", 0.7793, 0.2052, 0.3322]], "relaxed_in": "r²SCAN+U (U = 2.3 eV on Co and 2.5 eV on Fe)", "starting_structure": "a calculated one from the Materials Project"}, "values": {"filled_shells": {"Co 3d": {"electrons_per_atom": 7.2, "centre_eV": -3.45, "lower_mark_eV": -6.3, "upper_mark_eV": -1.3}, "Fe 3d": {"electrons_per_atom": 6.2, "centre_eV": -3.18, "lower_mark_eV": -6.1, "upper_mark_eV": -0.2}, "P 3p": {"electrons_per_atom": 1.1, "centre_eV": -6.98, "lower_mark_eV": -7.9, "upper_mark_eV": -4.4}, "O 2p": {"electrons_per_atom": 5.1, "centre_eV": -4.75, "lower_mark_eV": -8.0, "upper_mark_eV": -2.3}}, "shares_within_0.3_eV_of_the_valence_band_top_percent": {"Fe 3d": 92, "O 2p": 6, "the rest": 1}, "shares_within_0.3_eV_of_the_conduction_band_bottom_percent": {"Co 3d": 94, "O 2p": 4, "the rest": 2}, "shares_of_the_highest_filled_state_percent": {"Fe 3d": 91, "O 2p": 8, "the rest": 1}, "shares_of_the_lowest_empty_state_percent": {"Co 3d": 95, "O 2p": 2, "the rest": 2}, "other_spins_edge_below_the_valence_band_top_eV": 0.83, "other_spins_edge_above_the_conduction_band_bottom_eV": 0.07, "top_and_bottom_have_opposite_spins": true}, "ground_state": {"method": "r²SCAN+U", "program": "our DFT code", "energy_above_hull_meV_per_atom": 1, "magnetic_order": "ferrimagnetic"}, "notes_on_the_results": {"notes": ["The remaining notes are on the crystal's structure and ground state.", "The electrons with a U may settle in several states, and this is the lowest that a search found in this cell."]}, "run_times": {"this_property": ["Our DFT code, r²SCAN+U single point with density of states (28 atoms, 90 k-points, 720-point k-mesh for the density of states, spin-polarised): 4.9 min on 16 vCPUs (Intel Xeon)."]}}